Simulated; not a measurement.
{"formula": "CoFeS4", "space_group": "P2/m", "property": "band gap", "method": {"name": "HSE06, without phonons or spin–orbit coupling", "program": "dft", "known_error": "In our tests HSE06 and r²SCAN disagreed on which magnets are half-metals, as on Co₂MnSi and Co₂FeSi, and we have no test of one spin's gap against measurement."}, "notes": ["HSE06 exaggerates a metal's splitting of the spins, and can make a half-metal of one that really has no such gap, or no moments.", "The calculation keeps the crystal's symmetry, so it could miss a gap that needs orbitals or charges to order, or atoms to pair.", "The remaining notes are on the crystal's structure and ground state.", "Without a U, r²SCAN can turn an insulating sulfide or selenide with moments into a metal, as r²SCAN did GaV₄S₈ in our tests, though most such metals had no gap in HSE06 either.", "r²SCAN can give a metal moments that are too large, or that the real one lacks, and can choose the wrong order."], "structure": {"cell": {"a": 4.489, "b": 3.427, "c": 5.435, "beta": 90.82}, "sites": [["Co", "1a", 0, 0, 0], ["Fe", "1h", 0.5, 0.5, 0.5], ["S", "2m", 0.1984, 0, 0.384], ["S", "2n", 0.3114, 0.5, 0.8797]], "relaxed_in": "r²SCAN", "starting_structure": "a calculated one from the Open Quantum Materials Database"}, "values": {"band_gap_eV": 0.0, "gap_of_one_spin_eV": 2.45}, "ground_state": {"method": "r²SCAN", "program": "dft", "energy_above_hull_meV_per_atom": 18, "band_gap_eV": 0.0, "magnetic_order": "ferromagnetic"}, "notes_on_the_results": {"notes": ["It is a half-metal in HSE06: the minority spin has a gap of 2.45 eV, with the Fermi level about 1.4 eV above the gap's lower edge.", "In r²SCAN it is a half-metal too."]}, "run_times": {"this_property": ["HSE06 single point with band energies, 2 runs (6 atoms, 180 k-points, bands at 13 k-points, spin-polarised): 36 to 41 s each on 16 vCPUs (AMD EPYC).", "PBEsol+U single point, 2 runs (6 atoms, 36 k-points, spin-polarised): 6 to 17 s each on 4 vCPUs.", "PBEsol+U search for the lowest filling of the orbitals (6 atoms, 36 k-points, spin-polarised, light settings): 40 s on 4 vCPUs (AMD EPYC).", "Together these used 25 vCPU-minutes."]}}